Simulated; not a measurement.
{"formula": "K3VO3S", "space_group": "P2_1/m", "property": "large polarons", "method": {"name": "r²SCAN, by Fröhlich's model and Feynman's solution of it, from the band masses, the Born charges and the vibrations at Γ", "program": "dft", "known_error": "In our tests on six simple semiconductors and halides, the electrons' coupling lay within 20% of the value that follows from measurements in five (listed by Devreese, arXiv:cond-mat/0004497) and was half of it in CuCl (whose measured phonon we took from memory), and holes, edges of d or f bands and compounds of Pb, Bi or Po weren't tested."}, "notes": ["Masses are in electron masses, at the polar phonons' energy from each band edge, and α is the Fröhlich coupling. The model leaves out short-range forces, which can trap a carrier whatever its α.", "Here k is in the reciprocal vectors of the cell that is given.", "The remaining notes are on the crystal's structure and ground state.", "In a chromate or an alkali metal's vanadate, the gap in r²SCAN can be too wide, as four were by 15 to 23% in our tests."], "caution": "Some of these results are doubtful; see the notes after them.", "values": {"electron_frohlich_coupling": null, "electron_polaron_binding_meV": null, "electron_polaron_mass_m_e": null, "hole_frohlich_coupling": 15.7, "hole_polaron_binding_meV": null, "hole_polaron_mass_m_e": null, "mean_longitudinal_polar_phonon_meV": 33}, "structure": {"cell": {"a": 6.595, "b": 5.872, "c": 8.77, "beta": 103.12}, "sites": [["K", "2e", 0.1865, 0.25, 0.0313], ["K", "2e", 0.2551, 0.25, 0.4996], ["K", "2e", 0.7194, 0.25, 0.223], ["V", "2e", 0.8019, 0.25, 0.709], ["O", "2e", 0.6891, 0.25, 0.5157], ["O", "4f", 0.0485, 0.5161, 0.2425], ["S", "2e", 0.5556, 0.25, 0.8475]], "relaxed_in": "r²SCAN", "starting_structure": "a calculated one from the Materials Project"}, "ground_state": {"method": "r²SCAN", "program": "dft", "energy_above_hull_meV_per_atom": 0, "magnetic_order": "none"}, "notes_on_the_results": {"notes": ["ε∞ is 2.91 and ε₀ is 6.90, and 1/ε∞ − 1/ε₀, as a mean over directions, is 0.199. The longitudinal polar modes that screen most lie between 20 and 112 meV. One mean stands for them only roughly.", "Electrons, at Γ: the conductivity mass is 3.5, and α uses ⟨√m⟩² = 3.5. Summed over the polar modes, α is 8.01, and with a mean phonon of 33 meV the length √(ħ/2mω) is 5.8 Å. The polaron is bound by 317 meV, and its mass is 120. The polaron's binding and mass are unsure, since so strongly coupled a carrier may well trap itself and hop, which a large polaron's model doesn't describe. None of these numbers for the electrons counts as a value, since in r²SCAN another valley at a point near k = (0.5, 0.47, 0), or a flat stretch of the band, lies within 0.05 eV of their edge, and the model leaves that out.", "Holes, at the zone-boundary point k = (0.5, 0, −0.5): the conductivity mass is 10, and α uses ⟨√m⟩² = 14. Summed over the polar modes, α is 15.69, and with a mean phonon of 33 meV the length √(ħ/2mω) is 2.9 Å. The polaron is bound by 949 meV, and its mass is 28000. With the band's anisotropy, the coupling is taken to add to the polaron's mass as α = 19.71 would in a round band. By direction and band, the masses run from about 5.9 to 44 or more, so one mass stands for them only roughly. The polaron's binding and mass count as no value, since so strongly coupled a carrier may well trap itself and hop, which a large polaron's model doesn't describe."]}, "run_times": {"this_property": ["r²SCAN DFPT Γ-point phonons, permittivity and Born charges with their ground state (16 atoms, 36 k-points, further k-points of its own for the field's response): 24 s on 16 vCPUs (AMD EPYC).", "r²SCAN single point with band energies, 2 runs (16 atoms, 36 k-points, bands at 105 k-points): 9 to 12 s each on 16 vCPUs (AMD EPYC).", "r²SCAN single point with band energies, 3 runs (16 atoms, 36 k-points): from 14 s (bands at 11 k-points) to 27 s (bands at 21 k-points) on 4 vCPUs (Intel Xeon), summing to 63 s.", "Together these used 16 vCPU-minutes."]}}